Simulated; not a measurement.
{"formula": "Rb5V2S6", "space_group": "C2/c", "property": "altermagnetism and spin splitting", "method": {"name": "r²SCAN+rVV10", "program": "dft", "known_error": "Its classing of a given order agreed with a second analysis for all 137 antiferromagnets in our tests, and r²SCAN overstated the largest splitting by 40% in the one metal that we set against photoemission (Yang et al., arXiv:2405.12575)."}, "notes": ["These values belong to the calculated collinear order, which may well not be the real one, and another order would have others.", "The remaining notes are on the crystal's structure and ground state.", "Without a U, the gap in r²SCAN+rVV10 of a compound with moments on an open d shell can be several times too narrow.", "r²SCAN+rVV10 can choose the wrong magnetic order, or give one to a crystal that really has none."], "caution": "The crystal's structure or ground state is in some doubt; see the notes after the results.", "structure": {"cell": {"a": 12.637, "b": 8.004, "c": 16.944, "beta": 102.31}, "sites": [["Rb", "4e", 0, 0.1122, 0.25], ["Rb", "8f", 0.0639, 0.2424, 0.9982], ["Rb", "8f", 0.1604, 0.4169, 0.7225], ["V", "8f", 0.2292, 0.3518, 0.432], ["S", "8f", 0.0665, 0.4384, 0.3739], ["S", "8f", 0.1472, 0.0576, 0.6333], ["S", "8f", 0.2267, 0.0671, 0.4367]], "relaxed_in": "r²SCAN+rVV10", "starting_structure": "a guess, made by putting other elements into another crystal's structure, and relaxing or resizing it with learned potentials"}, "values": {"is_altermagnet": true, "largest_spin_moment_within_a_sphere_μB": 1.18, "wave_type": "d", "mean_splitting_in_the_top_1_eV_of_filled_states_eV": 0.007, "mean_splitting_in_the_bottom_1_eV_of_empty_states_eV": 0.012, "largest_splitting_in_those_filled_states_eV": 0.021, "is_clearly_below_other_sorts_of_order": false, "best_other_order_less_best_altermagnet_meV_per_magnetic_atom": -0.2}, "ground_state": {"method": "r²SCAN+rVV10", "program": "dft", "energy_above_hull_meV_per_atom": 0, "magnetic_order": "antiferromagnetic", "kind_of_order_is_decided_in_this_method": false}, "notes_on_the_results": {"notes": ["In the calculated order, spins are parallel out to 8.00 Å, and opposed in all of the V–V pairs at 8.80 Å and in all at 9.57 Å. That leaves out the V atoms with smaller moments. The real crystal's pattern can be another.", "It is an altermagnet, of d-wave type. No translation or inversion takes one spin's atoms to the other's, but a glide reflection does. So the two spins' bands are split, with a sign that changes across two surfaces through Γ. Of the orders that were searched, the best that isn't an altermagnet lies within 1 meV per magnetic atom of it, which is too close to rank. That compares the best order of each sort on the structure and k-points of the search's rougher runs, and so leaves out what each gains by relaxing. An order that alternates from cell to cell is no altermagnet. For each of the 5 distinct ways to double the cell, the one that is most like this order was also run, with no atom moved from this order's own relaxed structure. The lowest of those, which alternates across the (1 1 −1) planes, lies within 1 meV per magnetic atom of it, which is too close to rank. The energy that is given for the best other order counts the lowest of the doubled cells too.", "The splittings leave out spin–orbit coupling, and are between each band and the same band of the other spin at its k-point. A mean splitting is over a mesh of 251 k-points that is skewed to keep off the planes where symmetry allows no splitting. The largest splitting found in the top 1 eV of the filled states is 0.021 eV, between −0.59 and −0.56 eV from the valence top, at the zone-boundary point k = (0.5, 0.5, 0). Bands are paired in order of energy, which understates a splitting where they cross. Here k is in the reciprocal axes of the conventional cell.", "The remaining notes are on the crystal's structure and ground state.", "The magnetic order is undecided, since the lowest states are too close to rank with confidence.", "In its magnetic order, a distortion shifts atoms by up to 0.06 Å, which is averaged out in the structure that is given."]}, "run_times": {"this_property": ["r²SCAN+rVV10 single point with band energies (26 atoms, 50 k-points, bands at 125 k-points, spin-polarised): 4.5 min on 16 vCPUs (Intel Xeon).", "r²SCAN+rVV10 single point, 6 runs (spin-polarised): from 47 s to 82 s (both of those: 52 atoms, 16 k-points) on 16 vCPUs (Intel Xeon), summing to 6.4 min.", "Together these used 2.9 vCPU-hours."]}}